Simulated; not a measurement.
{"formula": "AuSc6Se5", "space_group": "C2/m", "property": "orbital make-up of the electronic states", "method": {"name": "r²SCAN, with Löwdin's projections of the states", "program": "our DFT code", "known_error": "In our tests on 61 crystals, our DFT code and VASP agreed within 0.05 eV on a centre and 1 point on a share nine times in ten, but another choice of orbitals often changes a share by 10 to 60% of itself, and typically moves a centre by 0.1 eV, or by 0.3 for an early metal's d and 0.7 for a metal's p."}, "notes": ["Our DFT code projects the states on free atoms' orbitals, made orthogonal by Löwdin's method, and our own script averages over energy, so counts and shares are approximate.", "A shell's centre is the mean energy of the middle 80% of its filled states, over all its element's atoms, and its marks are the means around their 10% and 90% points. Its count includes its share of the bonds, so a formally empty shell has one too.", "Energies are from the Fermi level, and states are counted down to −12 eV, or −17 for Sc 3d and Se 4p. A shell may have gaps between its marks, so its centre is a mean and needn't be a level. Weight in a distant band can pull a mark far out, and the centre too.", "Densities of states are of both spins, and are converged to about 5%, except beside narrow peaks and in dips. Those at the Fermi level are averaged over about 0.1 eV, so beside a steep edge they take in its tail.", "The rest of the states lies in shells that aren't named, such as most elements' outer s, or in no orbital, as between the atoms. Most metals' empty p shells aren't projected on, so their neighbours' counts and shares take in part of that weight.", "The d shell of Sc is wide enough to take in part of the neighbours' states, so its weight in the filled states and at the Fermi level can be too high.", "These states are calculated without spin–orbit coupling, which would split Au 5d and Se 4p."], "values": {"filled_shells": {"Au 5d": {"electrons_per_atom": 9.5, "centre_eV": -5.53, "lower_mark_eV": -6.0, "upper_mark_eV": -4.6}, "Sc 3d": {"electrons_per_atom": 1.9, "centre_eV": -2.92, "lower_mark_eV": -7.9, "upper_mark_eV": -0.4}, "Se 4p": {"electrons_per_atom": 4.8, "centre_eV": -4.98, "lower_mark_eV": -6.5, "upper_mark_eV": -3.8}}, "states_at_the_fermi_level_per_eV_per_atom": 0.33, "mean_states_per_eV_per_atom_in_ranges_from_the_fermi_level": {"−1.5 to 0 eV": 0.39, "−0.3 to 0 eV": 0.32, "0 to 0.3 eV": 0.41, "0 to 1.5 eV": 0.93}, "shares_at_the_fermi_level_percent": {"Sc 3d": 80, "Se 4p": 6, "Au 5d": 2, "the rest": 12}, "states_at_the_fermi_level_per_eV_per_atom_of_its_element": {"Au 5d": 0.064, "Sc 3d": 0.53, "Se 4p": 0.047}}, "structure": {"cell": {"a": 6.734, "b": 11.65, "c": 6.723, "beta": 109.38}, "sites": [["Au", "2a", 0, 0, 0], ["Sc", "4i", 0.2447, 0, 0.7544], ["Sc", "8j", 0.2444, 0.1637, 0.2439], ["Se", "2d", 0, 0.5, 0.5], ["Se", "4g", 0, 0.3343, 0], ["Se", "4h", 0, 0.1704, 0.5]], "relaxed_in": "r²SCAN", "starting_structure": "a calculated one from the Alexandria database"}, "ground_state": {"method": "r²SCAN", "program": "our DFT code", "energy_above_hull_meV_per_atom": 11, "magnetic_order": "none"}, "notes_on_the_results": {"notes": ["Within 1.5 eV of the Fermi level the density of states, per eV and atom and averaged over about 0.1 eV, is highest (1.97) at the upper end of that range. Unaveraged, it is under 0.002, as in a gap or a very light band, from about −3.33 to −1.18 eV."]}, "run_times": {"this_property": ["Our DFT code, r²SCAN single point with density of states (12 atoms, 294 k-points, 1,584-point k-mesh for the density of states): 56 s on 16 vCPUs (AMD EPYC)."]}}